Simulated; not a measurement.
{"formula": "NaGeAsS4", "space_group": "Cmcm", "property": "point defect", "of": {"defect": "S vacancy", "site_is_one_of": [["S", "8f", 0, 0.261, 0.0385], ["S", "8g", 0.2234, 0.519, 0.25]]}, "method": {"name": "r²SCAN+rVV10 supercell at one k-point, searched from several starting structures in PBEsol, corrected for its size, and set against HSE06's band edges", "program": "VASP 6.6.1, with our DFT code for the band edges and the permittivity, and pydefect 0.10.1 for the correction", "known_error": "Seven anion vacancies' levels were 0.6 eV from measured ones on average; formation energies were 0.5 eV off for Schottky and Frenkel pairs, nearly all in halides, and a like calculation of neutral oxygen vacancies was 0.8 eV off."}, "notes": ["Charges from +2 to 0 were calculated, in a supercell of 56 atoms whose images lie 11.2 Å apart. There, at one mean-value k-point, away from Γ, VASP relaxed five defect structures with PBEsol, and then, with r²SCAN+rVV10, the best at each charge that the defect held. A relaxation stops, often at its first step in the second functional, once it is predicted to gain under 4 meV more in the first or 8 meV in the second, and that gain is counted. One that runs out of steps may have up to 50 meV left. The size correction (after Kumagai and Oba) uses a static permittivity taken as 7 to over 200 by axis. In our DFT code's perturbation theory with r²SCAN a polar vibration is imaginary, at 99i cm⁻¹, so the crystal has no static permittivity of its own, and that vibration is taken as real and very soft."], "caution": "Some of these results are doubtful; see the notes after them.", "values": {"stable_charges": null, "transition_levels": null, "formation_energy_with_fermi_level_at_valence_band_top_eV": null, "formation_energy_with_fermi_level_in_mid_gap_eV": null}, "structure": {"cell": {"a": 7.273, "b": 10.796, "c": 8.496}, "sites": [["Na", "4a", 0, 0, 0], ["Ge", "4c", 0, 0.3716, 0.25], ["As", "4c", 0, 0.6674, 0.25], ["S", "8f", 0, 0.261, 0.0385], ["S", "8g", 0.2234, 0.519, 0.25]], "relaxed_in": "r²SCAN+rVV10", "starting_structure": "a calculated one from the Alexandria database"}, "ground_state": {"method": "r²SCAN+rVV10", "program": "our DFT code", "energy_above_hull_meV_per_atom": 116, "magnetic_order": "none"}, "notes_on_the_results": {"notes": ["By its imaginary polar vibration the perfect crystal would distort at 0 K, and these numbers are for the undistorted form.", "The band edges are HSE06's, by our DFT code, 1.7 eV apart. Aligned by the mean electrostatic potential, HSE06's valence-band top lies 0.26 eV below r²SCAN+rVV10's, and its conduction-band bottom 0.34 eV above r²SCAN+rVV10's, whose gap is 1.06 eV with the supercell's settings. Unless it is said below, a deep level stays put while those edges move, so its depth changes by that edge's shift.", "The defect's levels aren't settled, since at a charge of +2 and 0 the whole cell rearranged. Started from the same rearrangement, the perfect supercell falls by 2.44 eV in PBEsol, so at the search's rough settings the crystal itself isn't stable.", "These further numbers aren't settled. States at a charge of +2 and 0 aren't counted, since the whole cell rearranged. If they are counted, then by r²SCAN+rVV10's own states, at +2 and 0, (+2/0) lies 0.78 eV below the conduction-band bottom. A rearranged cell's energy may include the 2.44 eV that the perfect supercell gains too. The formation energy in mid-gap is then −1.06 eV, under the conditions of growth that favour the defect most.", "The remaining notes are on the crystal's structure and ground state.", "At its size, the gap in r²SCAN+rVV10 is typically 20 to 40% too narrow, by our tests, and can be under half the real one."]}, "run_times": {"this_property": ["Our DFT code, r²SCAN single point, 2 runs (14 atoms): 15 s (32 k-points) and 30 s (128 k-points) on 4 vCPUs (Intel Xeon).", "Our DFT code, r²SCAN single point with band energies (14 atoms, 32 k-points, bands at 47 k-points): 9 s on 16 vCPUs (Intel Xeon).", "Our DFT code, r²SCAN single point with band energies, 3 runs (14 atoms): from 13 s (32 k-points, bands at 10 k-points) to 17 s (64 k-points, bands at 4 k-points) on 4 vCPUs (Intel Xeon), summing to 47 s.", "Our DFT code, HSE06 single point with band energies (14 atoms, 48 k-points, bands at 2 k-points): 1.9 min on 16 vCPUs (Intel Xeon).", "Our DFT code, r²SCAN DFPT Γ-point phonons, permittivity and Born charges with their ground state (14 atoms, 72 k-points, 384-point k-mesh for the density and further k-points of its own for the field's response): 5.8 min on 16 vCPUs (Intel Xeon).", "pydefect, finite-size charge corrections, 3 runs: 3 to 4 s each on 4 vCPUs (AMD EPYC), summing to 10 s.", "Its runs, timed or not, include those on the perfect crystal, and any on an element, but not those behind its hull of competing phases."]}}